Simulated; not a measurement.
{"formula": "Li2SrPbBr6", "space_group": "R3", "property": "effective masses", "method": {"name": "r²SCAN+rVV10 without spin–orbit coupling or phonons, as the bare bands' conductivity masses, averaged over each edge's carriers at 300 K", "program": "The DFT code and BoltzTraP2 26.3.1", "known_error": "Without spin–orbit coupling, masses in compounds of Tl, Pb, Bi, Po or At can be far off, and in our tests on two lead chalcogenides were about four times the measured ones or more."}, "notes": ["A carrier's mass is the harmonic mean over directions.", "The distance to the next band is the least at one k-point, among the states within 0.1 eV of the edge.", "Spin–orbit coupling on its heavy atoms can change the masses markedly.", "Coordinates of k are in the reciprocal axes of the conventional cell.", "The remaining notes are on the crystal's structure and ground state.", "Without spin–orbit coupling, the gap in r²SCAN+rVV10 of a halide of Tl or Pb is typically about 10% too narrow.", "With spin–orbit coupling a gap in r²SCAN+rVV10 is usually too narrow, so it needn't be nearer the real one than the gap without."], "structure": {"cell": {"a": 7.269, "c": 18.911}, "sites": [["Li", "3a", 0, 0, 0], ["Li", "3a", 0, 0, 0.4958], ["Sr", "3a", 0, 0, 0.2034], ["Pb", "3a", 0, 0, 0.7004], ["Br", "9b", 0.0057, 0.3952, 0.2575], ["Br", "9b", 0.0046, 0.6103, 0.7566]], "relaxed_in": "r²SCAN+rVV10", "starting_structure": "a calculated one from the Alexandria database"}, "values": {"electron_mass_mₑ": 0.93, "electron_masses_by_direction_mₑ": {"in the ab plane": 0.98, "along c": 0.86}, "electron_density_of_states_mass_mₑ": 0.89, "effective_density_of_conduction_states_at_300_K_per_cm3": 2.1e+19, "conduction_bottom_at": "zone-boundary point k = (0, 0, 1.5)", "distance_to_the_next_conduction_band_eV": 0.89, "hole_mass_mₑ": 2.2, "hole_masses_by_direction_mₑ": {"in the ab plane": 2.0, "along c": 3.0}, "hole_density_of_states_mass_mₑ": 5.7, "effective_density_of_valence_states_at_300_K_per_cm3": 3.4e+20, "valence_top_at": "near k = (0.23, −0.05, 0.07)", "distance_to_the_next_valence_band_eV": 0.47}, "ground_state": {"method": "r²SCAN+rVV10", "program": "dft", "energy_above_hull_meV_per_atom": 39, "magnetic_order": "none"}, "run_times": {"this_property": ["r²SCAN+rVV10 single point with band energies, 2 runs (10 atoms, 50 k-points): 12 s (bands at 1 k-point) and 25 s (bands at 40 k-points) on 4 vCPUs (Intel Xeon).", "r²SCAN+rVV10 single point with band energies, 4 runs (10 atoms, 50 k-points): from 8 s (bands at 320 k-points) to 25 s (bands at 261 k-points) on 16 vCPUs, summing to 65 s.", "BoltzTraP2, band interpolation and Boltzmann transport (10 atoms, 2 bands, 541 irreducible k-points): 6 s on 4 vCPUs (AMD EPYC).", "Together these used 20 vCPU-minutes."]}}